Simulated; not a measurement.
{"formula": "ScAgGe", "space_group": "P-62m", "property": "surface energy and work function", "of": {"face": "(1 0 -1 0)", "termination": "half a plane of ScAgGe, with Ag at 1.52 Å beneath it as cut"}, "method": {"name": "r²SCAN on a slab", "program": "dft", "known_error": "In our r²SCAN tests, work functions were 0.2 eV too low on average and up to 0.7 (37 faces of 16 crystals), and five elements' mean surface energies within 21% of measurement; compounds' are untested."}, "notes": ["The surface stress is rough: in our test on one face of a metal, it went from 0.8 to 1.9 N/m with the mesh and the thickness.", "The cut leaves half of one plane on each side, and a face that ends in a whole plane can have very different values.", "The cut breaks 18.0 Sc–Ag (3.03 to 3.21 Å), 14.4 Ag–Ge (2.61 to 2.67 Å), 10.8 Sc–Ge (2.87 to 2.89 Å), 7.2 Ag–Ag (3.03 Å) and 7.2 Sc–Sc (3.58 Å) bonds per nm², for the two new faces together.", "The slab is bare and stoichiometric. A learned potential (PET-OMat) chose its cut and starting positions, from which r²SCAN relaxed it. A reconstruction may have been missed, and no other thickness was tried."], "structure": {"cell": {"a": 6.886, "c": 4.027}, "sites": [["Sc", "3f", 0.4163, 0, 0], ["Ag", "3g", 0.746, 0, 0.5], ["Ge", "1a", 0, 0, 0], ["Ge", "2d", "1/3", "2/3", 0.5]], "relaxed_in": "r²SCAN", "starting_structure": "a calculated one from the Materials Project", "slab": {"atoms": 54, "thickness_A": 17.9, "surface_cell": {"a": 6.89, "b": 8.05, "gamma": 90.0}}}, "values": {"surface_energy_J_per_m2": 1.47, "work_function_eV": 3.95, "tensile_surface_stress_averaged_over_directions_N_per_m": 0.9, "outer_atoms_move_out_from_slab_middle_A": {"Ag": -0.23, "Sc": -0.27, "Ge": 0.13}}, "ground_state": {"method": "r²SCAN", "program": "dft", "energy_above_hull_meV_per_atom": 0, "magnetic_order": "none"}, "notes_on_the_results": {"notes": ["Another cut of this face gives 1.47 J/m², as the mean of its two sides.", "Another cut of this face gives 1.5 J/m², as the mean of its two sides."]}, "run_times": {"this_property": ["The learned potential PET-OMat, first guess at the structure, which DFT may not use (9 atoms): 8 s on 4 vCPUs (AMD EPYC).", "The learned potential PET-OMat, screening and relaxations of candidate slabs, 3 runs (at most 112 atoms): from 25 s (1 face) to 4.6 min (11 faces) on 16 vCPUs, summing to 5.9 min.", "r²SCAN relaxation in a fixed cell, 5 runs (cell with vacuum): from 22 s (27 atoms, 36 k-points, 4 steps) to 4.1 min (54 atoms, 30 k-points, 6 steps) on 16 vCPUs (AMD EPYC), summing to 9.6 min.", "r²SCAN single point, 6 runs: from 31 s (27 atoms, 64 k-points, cell with vacuum) to 3.6 min (54 atoms, 56 k-points, cell with vacuum) on 16 vCPUs (AMD EPYC), summing to 11 min.", "r²SCAN single point, 3 runs (9 atoms): from 29 s (1,088 k-points) to 2.6 min (1,225 k-points) on 4 vCPUs (AMD EPYC), summing to 4.8 min.", "Together these used 7.4 vCPU-hours.", "These runs were for 5 cuts of its faces together."]}}